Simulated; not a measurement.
{"formula": "Ag3PS4", "space_group": "Pmn2_1", "property": "infrared spectrum", "method": {"name": "r²SCAN, from the harmonic vibrations at Γ and the Born charges", "program": "dft", "known_error": "In our tests of r²SCAN on 200 measured infrared and Raman lines of 41 crystals, half of the frequencies were within 1.6% and nine in ten within 7%, soft ones worst, but no intensity was compared with a measurement."}, "notes": ["By symmetry, the optical modes are 10A2, seen in Raman spectra alone; and 13A1 + 9B1 + 13B2, seen in both Raman and infrared spectra.", "The lines are at their harmonic, transverse frequencies. Stability away from Γ wasn't calculated. Only some are described one by one, mostly the strongest. Intensities are areas, averaged over directions and for a mole of the formula as it's written. A relative one has the largest as 100. Brackets give the direction of the field that is absorbed. Only the main shares of the kinetic energy are given. A line with no motion named may still stretch bonds.", "The remaining notes are on the crystal's structure and ground state.", "r²SCAN puts Cu's and Ag's filled d levels too high, so such a compound's gap is typically 0.6 to 1.1 eV too narrow, and can close."], "caution": "Some of these results are doubtful; see the notes after them.", "values": {"infrared_active_lines": 35, "strongest_line_cm-1": 503, "its_intensity_km_per_mol": 706, "total_intensity_km_per_mol": 2196, "highest_polar_longitudinal_frequency_cm-1": 539, "lines": [{"frequency_cm-1": 24, "symmetry": "A1 (∥ c)", "relative_intensity": 0, "raman_active": true, "kinetic_energy": "Ag 90%"}, {"frequency_cm-1": 120, "symmetry": "B1 (∥ a)", "relative_intensity": 13, "raman_active": true, "kinetic_energy": "S 50%, Ag 36%", "motion": "shifts PS₄ groups"}, {"frequency_cm-1": 132, "symmetry": "B2 (∥ b)", "relative_intensity": 11, "raman_active": true, "kinetic_energy": "S 53%, Ag 31%, P 16%", "motion": "shifts PS₄ groups"}, {"frequency_cm-1": 133, "symmetry": "A1 (∥ c)", "relative_intensity": 11, "raman_active": true, "kinetic_energy": "S 52%, Ag 29%, P 19%", "motion": "shifts PS₄ groups"}, {"frequency_cm-1": 298, "symmetry": "A1 (∥ c)", "relative_intensity": 3, "raman_active": true, "kinetic_energy": "S 87%", "motion": "bends PS₄ groups"}, {"frequency_cm-1": 484, "symmetry": "B1 (∥ a)", "relative_intensity": 92, "raman_active": true, "kinetic_energy": "P 62%, S 38%", "motion": "stretches P–S antisymmetrically"}, {"frequency_cm-1": 503, "symmetry": "A1 (∥ c)", "relative_intensity": 100, "raman_active": true, "kinetic_energy": "P 62%, S 38%", "motion": "stretches P–S antisymmetrically"}, {"frequency_cm-1": 507, "symmetry": "B2 (∥ b)", "relative_intensity": 62, "raman_active": true, "kinetic_energy": "P 63%, S 37%", "motion": "stretches P–S antisymmetrically"}, {"frequency_cm-1": 532, "symmetry": "B2 (∥ b)", "relative_intensity": 8, "raman_active": true, "kinetic_energy": "P 65%, S 35%", "motion": "stretches P–S antisymmetrically"}], "all_absorbing_lines_cm-1": [24, 28, 28, 47, 56, 56, 58, 59, 65, 69, 76, 120, 132, 133, 162, 175, 191, 192, 215, 216, 240, 243, 264, 272, 275, 276, 298, 300, 397, 402, 484, 497, 503, 507, 532], "their_relative_intensities": [0, 0, 0, 0, 0, 0, 0, 0, 0, 1, 1, 13, 11, 11, 1, 1, 0, 1, 0, 0, 0, 0, 2, 0, 1, 2, 3, 1, 0, 0, 92, 0, 100, 62, 8]}, "structure": {"cell": {"a": 7.638, "b": 6.907, "c": 6.51}, "sites": [["Ag", "2a", 0, 0.1479, 0], ["Ag", "4b", 0.2234, 0.2996, 0.4452], ["P", "2a", 0, 0.8054, 0.4688], ["S", "2a", 0, 0.0763, 0.6011], ["S", "2a", 0, 0.8084, 0.1543], ["S", "4b", 0.2202, 0.6568, 0.567]], "relaxed_in": "r²SCAN", "starting_structure": "a measured one from the Crystallography Open Database"}, "ground_state": {"method": "r²SCAN", "program": "dft", "energy_above_hull_meV_per_atom": 0, "magnetic_order": "none"}, "notes_on_the_results": {"notes": ["The second strongest line, at 484 cm⁻¹, is 92% as strong as the strongest, so a small error could make them change places.", "The Born charges, as means over directions and each element's atoms, are 1.08 for Ag, 3.07 for P and −1.58 for S."]}, "run_times": {"this_property": ["r²SCAN DFPT Γ-point phonons, permittivity and Born charges with their ground state (16 atoms, 48 k-points, 8×8×8 k-mesh for the field's response in a reduced basis): 16 min on 16 vCPUs (Intel Xeon)."]}}